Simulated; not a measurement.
{"film": "amorphous In–Ga oxide (In:Ga = 3:1)", "defect": "one added H", "method": "Plane-wave PAW DFT in VASP 6.6.1, with the potentials In_d, Ga_d_GW, Zn, O and H, at 450 eV, in a periodic amorphous cell of about 72 metal atoms, made self-consistent at the one k-point (¼, ¼, ¼). Each run begins with a rough one in PBEsol, which in a charged cell gives a BRMIX warning, as it starts from neutral atoms. Every run is a single point at a structure that r²SCAN relaxed in our DFT code, in a cell that a learned potential had quenched. A defect's structure is a minimum from a search about one site. It needn't be the lowest there, nor its charge the stable one. The cell has one defect for about 100 O, and a uniform background cancels any charge. Its O are matched to the perfect film's by the least movement, which also names any vacant site, and a distance from the defect is from the nearest of that site and its H. r²SCAN and LAK are meta-GGAs, and HSE06 is a screened hybrid. A quadrupole coupling, as NMR sees it, is C_Q = eQV_zz/h, where V_zz is the largest principal value in size of the electric field gradient at the nucleus, with the atoms at rest and no spin. η is that tensor's asymmetry, from 0 to 1, and near 1 the sign of C_Q means little. Q is 2.85783 for ²H, −25.58 for ¹⁷O, 772 for ¹¹⁵In, 107 for ⁷¹Ga and 122 for ⁶⁷Zn, in mb (Pyykkö, Mol. Phys. 116, 1328, 2018), the last good to 8%. The cores are frozen, so their polarisation is left out. The atoms described are any H, any hydroxyl's O, the nearest metal to any H on metal and, where electrons are trapped, the nearby metal or pair of metals whose spheres gain most s electrons in r²SCAN. Beside an H, those must also match the metals that hold the electrons in our DFT code. If that leaves no O or no metal, the most changed one is added, which is that within 4 Å whose 1s level the defect moves most, up or down. In, Ga and Zn count as bonded to O within 2.65, 2.35 and 2.5 Å, and to H within 2.45, 2.2 and 2.25, and H to O within 1.3.", "film's_making": "The film is modelled by 8 cubic, periodic and stoichiometric cells of 180 atoms, with no surface and no hydrogen of their own. A learned potential cooled each from a melt, at 10 K/ps from 1,900 to 700 K, at no pressure. r²SCAN relaxed the cells to zero pressure, though a cube keeps a shear stress of about 1 GPa, and aged them: it put a vacancy (neutral, and +2) or a proton at each O, or a hydride beside each metal atom, relaxed, undid that and relaxed again, and kept any form that was over 0.04 eV lower with no O–O or metal–metal bond. A wider search can still find lower ones. A sputtered or ALD film isn't made so, and its structure may differ.", "known_errors": "Against PySCF's r²SCAN with all electrons in 11 small molecules, the gradients at In, Ga and Zn were on average 10 to 12% too small with the usual potentials, and 2 to 4% with semicore ones, which free the next s and p shells. With either they were about 4% too small at O, and 3% too large at H. In four cells of amorphous InGaZnO₄, semicore potentials raised In's by 10%, Ga's by 9% and Zn's by 4%. No value here is corrected for that. In five defects' cells with the usual potentials, a cutoff of 600 eV or four k-points moved an element's in r²SCAN by under 1% on average. No larger cell was tried, and no second code has repeated a film.", "lab_check": "Against seven measured couplings of Zn, Ga and O in crystalline oxides and hydroxides, r²SCAN's median miss was 20%, which misses our bar of 15%, LAK's 20% and HSE06's 18%. r²SCAN's were 20 to 26% too small at three Ga, 43% at the one Zn, and up to 17% too large at three O. With semicore potentials, which we tried afterwards, its median miss was 18%. We found none at In or H, or in a film.", "series": "Quadrupole couplings: added H atoms in amorphous In–Ga oxide (In:Ga = 3:1)", "cell": {"name": "cell 8, site 134, from a search of the whole cell", "atoms_with_no_defect": "In54 Ga18 O108", "side_Å": 13.25, "film's_density_g/cm³": 6.51}, "charge": "−1", "hydrogen_is": "a hydroxyl", "atoms_within_4_Å_of_the_defect_or_described_below,_by_their_numbers_in_this_cell,_xyz_in_Å": "H 180: 0.00 0.00 0.00; O 75: 0.11 0.80 -0.57; O 149: -0.41 -1.43 0.83; In 40: -0.24 2.50 0.57; In 1: 0.79 -0.21 -2.46; O 153: -1.01 -1.37 -2.06; O 171: 1.67 -1.88 -1.54; In 38: -0.24 -2.90 -0.68; In 52: -2.16 -0.96 1.83; Ga 69: -2.64 -0.60 -1.79; In 7: 0.95 -2.09 2.30; O 88: 3.09 1.17 0.55; O 155: -1.49 0.62 2.98; O 134: -3.31 -0.89 -0.11; O 119: -2.37 2.41 0.90; O 73: 0.57 2.46 2.48; O 129: 2.51 1.09 -2.51; O 117: 1.67 -0.30 3.34; O 90: -0.09 1.42 -3.55; O 150: -1.01 3.57 -1.11", "about_this_form": ["Unlike most, this form came from a search of the whole cell, and its H lies within 3.5 Å of the site.", "In r²SCAN this form's highest filled level lies over the conduction edge or within 0.3 eV of it, so in a larger cell the band may take its electrons.", "Its H is bonded as at charge +1, and metals nearby trap the two further electrons. Except in Ga-rich films with no In, such forms nearly always lie over their site's form at +1 in HSE06, even with the Fermi level at the conduction edge.", "The film doesn't go back once this defect is undone, so its changes include a lasting rearrangement."], "nuclei": [{"nucleus": "²H of atom 180", "is": "a hydroxyl's H", "neighbours_(and_how_many_O_each_metal_has)": "nearest O at 0.990 and 1.70 Å; its O has In at 2.08 Å (5 O), In at 2.24 Å (6 O)", "C_Q_MHz": {"r²SCAN": 0.216, "LAK": 0.214, "HSE06": 0.217}, "η": {"r²SCAN": 0.13, "LAK": 0.13, "HSE06": 0.13}}, {"nucleus": "¹⁷O of atom 75", "is": "a hydroxyl's O", "neighbours_(and_how_many_O_each_metal_has)": "In at 2.08 Å (5 O), In at 2.24 Å (6 O); H at 0.990 Å", "from_the_defect_Å": 0.99, "in_the_perfect_film": "In at 2.04 Å (5 O), In at 2.12 Å (6 O), In at 2.21 Å (6 O)", "moved_from_there_Å": 0.39, "in_the_perfect_film_in_r²SCAN": {"C_Q_MHz": 5.12, "η": 0.49}, "C_Q_MHz": {"r²SCAN": 6.43, "LAK": 6.16, "HSE06": 6.67}, "η": {"r²SCAN": 0.47, "LAK": 0.59, "HSE06": 0.43}}, {"nucleus": "¹¹⁵In of atom 7", "is": "a metal with a share of the trapped electrons", "neighbours": "O at 2.11, 2.17 and 2.19 Å; nearest metal In at 2.80 Å", "from_the_defect_Å": 3.25, "in_the_perfect_film": "O at 2.08, 2.12, 2.23, 2.26, 2.26 and 2.34 Å; nearest metal In at 3.23 Å", "moved_from_there_Å": 2.29, "s_electrons_gained_in_r²SCAN": 0.27, "in_the_perfect_film_in_r²SCAN": {"C_Q_MHz": 161, "η": 0.54}, "C_Q_MHz": {"r²SCAN": -322, "LAK": -341, "HSE06": -346}, "η": {"r²SCAN": 0.23, "LAK": 0.22, "HSE06": 0.23}}], "other_atoms_within_4_Å": {"columns": "the atom (and its neighbours), its distance from the defect in Å, C_Q in MHz in the perfect film in r²SCAN, the same here in r²SCAN, LAK and HSE06, and η here in r²SCAN", "rows": ["O 149 (In3) 1.70 6.38 3.39 3.15 3.52 0.77", "In 40 (5 O) 2.57 222 -210 -210 -222 0.50", "In 1 (6 O) 2.59 157 189 190 197 0.82", "O 153 (In3Ga) 2.67 2.96 2.89 2.76 2.95 0.65", "O 171 (In4) 2.94 2.10 -2.21 -1.95 -2.38 0.76", "In 38 (6 O) 2.99 -372 -317 -316 -333 0.82", "In 52 (5 O, was 4 O) 2.99 222 307 305 323 0.43", "Ga 69 (4 O) 3.24 27.8 25.1 25.3 26.0 0.27", "O 88 (In3, was In4) 3.35 2.26 5.20 4.80 5.47 0.08", "O 155 (In2Ga) 3.39 5.75 5.72 5.31 5.97 0.09", "O 134 (In3Ga, was In2Ga) 3.43 2.96 -2.48 -2.36 -2.58 0.21", "O 119 (In2Ga) 3.50 4.02 4.08 3.73 4.34 0.37", "O 73 (In4) 3.53 3.03 3.55 3.35 3.70 0.75", "O 129 (In3Ga) 3.71 1.75 1.45 1.37 1.50 0.40", "O 117 (In3Ga) 3.74 2.83 -2.74 -2.64 -2.88 0.70", "O 90 (In4) 3.82 1.44 -1.17 -1.03 -1.27 0.88", "O 150 (In4) 3.87 -2.32 -2.73 -2.48 -2.93 0.43"]}, "run_times": ["r²SCAN ground state, with core levels and field gradients, in VASP, 2 runs (180 to 181 atoms): 496 to 634 s each on 16 vCPUs (AMD EPYC).", "LAK ground state, with core levels and field gradients, in VASP (181 atoms): 649 s on 16 vCPUs (Intel Xeon).", "HSE06 ground state, with core levels and field gradients, in VASP (181 atoms): 3,514 s on 16 vCPUs (AMD EPYC)."]}